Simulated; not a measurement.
{"formula": "LaMn3Cr4O12", "space_group": "Im-3", "property": "magnetic ground state among collinear orders", "method": {"name": "r²SCAN+U (U = 1.7 eV on Mn and 1 eV on Cr)", "program": "dft", "known_error": "On oxides and halides with a U in our tests, it told rightly whether a magnet has a net moment or is an antiferromagnet in 158 of 184, missed measured ordered moments by 0.3 μB on average, and gave an order to 10 of 11 that really have none. Its competing phases and elements may have used one too. Put on one zero, their energies agreed within 0.13 meV per atom in nine of ten, but about one magnetic run in fifty ended in another state."}, "notes": ["The moments are spins alone, and a site's is that within a sphere whose radius is about 0.4 of its atom's shortest bond.", "In our tests on oxides, the gap in r²SCAN with a U missed measured ones by 0.5 eV on average, and was about as often too wide as too narrow."], "caution": "Some of these results are doubtful; see the notes after them.", "structure": {"cell": {"a": 7.409}, "sites": [["La", "2a", 0, 0, 0], ["Mn", "6b", 0, 0.5, 0.5], ["Cr", "8c", 0.25, 0.25, 0.25], ["O", "24g", 0, 0.1772, 0.3098]], "relaxed_in": "r²SCAN+U (U = 1.7 eV on Mn and 1 eV on Cr)", "starting_structure": "a calculated one from the Materials Project"}, "values": {"magnetic_order": "antiferromagnetic", "kind_of_order_is_decided_in_this_method": true, "net_moment_μB_per_formula_unit": 0.0, "site_moments_μB": {"Mn": [3.39, -3.39], "Cr": [2.36, -2.36], "O": [0.04, -0.04]}, "list_of_orders": [{"order": "the ground state's order (spins opposed in half of the Cr–Mn pairs at 3.21 Å, all of the Mn–Mn pairs at 3.71 Å and all of the Cr–Cr pairs at 3.71 Å)", "energy_meV_per_magnetic_atom": -1.3}, {"order": "parallel spins", "energy_meV_per_magnetic_atom": 0}, {"order": "spins opposed in half of the Cr–Mn pairs at 3.21 Å, 1/3 of the Mn–Mn pairs at 3.71 Å and all of the Cr–Cr pairs at 3.71 Å", "energy_meV_per_magnetic_atom": 1.7}, {"order": "Cr opposed to Mn (spins opposed in all of the Cr–Mn pairs at 3.21 Å, none of the Mn–Mn pairs at 3.71 Å and none of the Cr–Cr pairs at 3.71 Å)", "energy_meV_per_magnetic_atom": 51}]}, "ground_state": {"method": "r²SCAN+U", "program": "dft", "energy_above_hull_meV_per_atom": 0}, "notes_on_the_results": {"notes": ["By their coarse meshes of k-points, the list's energies can be several meV off.", "Spins are opposed in half of the Cr–Mn pairs at 3.21 Å and in all of the Cr–Cr pairs at 3.70 Å. The spins form (111) layers 1.1 Å apart, two up and two down.", "This is the lowest state found from 13 collinear starts. The list's distances and energies, per Mn or Cr atom, are from rougher runs with fewer k-points, on the structure relaxed from parallel spins. With the two compared states relaxed and with the full k-points, this state lies 2.2 meV per Mn or Cr atom below parallel spins. The list leaves out further states, from +1.8 up.", "The electrons with a U may settle in several states, and this is the lowest that a search found in this cell."]}}